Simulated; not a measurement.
{"formula": "ZrPt6Sn", "space_group": "P4/mmm", "property": "band gap", "method": {"name": "HSE06, without phonons or spin–orbit coupling", "program": "dft", "known_error": "In our tests HSE06 closed several narrow gaps, of up to 0.3 eV, and an optical one of 0.75 eV. A zero can also be false where the real crystal has a lower symmetry."}, "values": {"band_gap_eV": 0.0, "band_gap_with_spin_orbit_eV": null}, "structure": {"cell": {"a": 4.021, "c": 8.07}, "sites": [["Zr", "1a", 0, 0, 0], ["Pt", "1c", 0.5, 0.5, 0], ["Pt", "1d", 0.5, 0.5, 0.5], ["Pt", "4i", 0, 0.5, 0.2457], ["Sn", "1b", 0, 0, 0.5]], "relaxed_in": "r²SCAN", "starting_structure": "a calculated one from the Alexandria database"}, "ground_state": {"method": "r²SCAN", "program": "dft", "energy_above_hull_meV_per_atom": 0, "band_gap_eV": 0.0, "band_gap_with_spin_orbit_eV": 0.0, "magnetic_order": "none"}, "notes_on_the_results": {"notes": ["HSE06 with spin–orbit coupling wasn't run, since so plain a metal would have no gap with it either."]}, "run_times": {"this_property": ["HSE06 single point with band energies (8 atoms, 128 k-points, bands at 3 k-points): 19 s on 16 vCPUs (AMD EPYC)."]}}